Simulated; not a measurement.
{"formula": "TmScO2Se", "space_group": "P2_1/m", "property": "Bader charges", "method": {"name": "r²SCAN, with Bader's analysis of the density", "program": "our DFT code", "known_error": "In our tests on ten compounds of lanthanides with 4f in the core, our DFT code's charge on the lanthanide was 0.03 to 0.08 e higher than VASP's, and no other element's differed by more."}, "notes": ["A Bader charge is not an oxidation state: in a salt it's usually smaller, and in an alloy it also counts how the atoms share the space.", "Our own script averages the atoms' charges, and gives any maximum of the density on a bond between two like atoms of a non-metal or metalloid to those atoms.", "The remaining notes are on the crystal's structure and ground state.", "Tm is calculated as trivalent, with its 4f electrons held in the core, so their moment and levels are left out. Its PAW file is pslibrary's, regenerated with an added f projector that was set by agreement with VASP.", "Tm's empty 4f level may really lie below the conduction band, and narrow the gap.", "The gap in r²SCAN is usually too narrow, unless a real 4f level lies inside it."], "values": {"mean_charges_e": {"Tm": 2.11, "Sc": 2.03, "O": -1.38, "Se": -1.38}, "mean_basin_volumes_Å3": {"Tm": 13.2, "Sc": 9.7, "O": 12.8, "Se": 34.5}}, "structure": {"cell": {"a": 6.27, "b": 3.886, "c": 7.23, "beta": 109.51}, "sites": [["Tm", "2e", 0.1843, 0.25, 0.4306], ["Sc", "2e", 0.1609, 0.25, 0.9231], ["O", "2e", 0.9744, 0.25, 0.1089], ["O", "2e", 0.983, 0.25, 0.6294], ["Se", "2e", 0.5364, 0.25, 0.2563]], "relaxed_in": "r²SCAN", "starting_structure": "a calculated one from the Alexandria database"}, "ground_state": {"method": "r²SCAN", "program": "our DFT code", "energy_above_hull_meV_per_atom": 0, "magnetic_order_without_4f_moments": "none"}, "run_times": {"this_property": ["Our DFT code, r²SCAN single point with Bader charges (10 atoms, 240 k-points): 19 s on 4 vCPUs (Intel Xeon)."]}}